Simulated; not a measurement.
{"formula": "BaLa2CuO5", "space_group": "I4/mcm", "property": "lattice thermal conductivity", "of": {"temperature_K": 300}, "method": {"name": "harmonic phonons by finite displacements in r²SCAN", "program": "Our DFT code for the forces and phonopy 4.13 for the interpolation, with our own scripts for the force constants and sums", "known_error": "In our tests of r²SCAN, 11 of 136 crystals with a measured structure had an imaginary mode, and in 7 crystals whose lowest mode was at 20i to 73i cm⁻¹, VASP's lay within 9 cm⁻¹ of it."}, "notes": ["Its magnetic state has less symmetry than its space group, as has any distortion that comes with it, which can split modes, and where it makes two kinds of one named point, the softer is listed.", "Wavevectors q are in the reciprocal axes of the conventional cell.", "The remaining notes are on the crystal's structure and ground state.", "r²SCAN can choose the wrong magnetic order, or give one to a crystal that really has none."], "caution": "The crystal's structure or ground state is in some doubt; see the notes after the results.", "values": {"conductivity_W_per_m_K": null}, "structure": {"cell": {"a": 6.88, "c": 11.634}, "sites": [["Ba", "4a", 0, 0, 0.25], ["La", "8h", 0.1738, 0.6738, 0], ["Cu", "4b", 0, 0.5, 0.25], ["O", "4c", 0, 0, 0], ["O", "16l", 0.142, 0.642, 0.368]], "relaxed_in": "r²SCAN", "starting_structure": "a calculated one from the Alexandria database"}, "ground_state": {"method": "r²SCAN", "program": "our DFT code", "energy_above_hull_meV_per_atom": 55, "magnetic_order": "antiferromagnetic"}, "notes_on_the_results": {"notes": ["No conductivity was calculated, since the Boltzmann equation needs every phonon to be real.", "There are imaginary modes at 5 of the 5 wavevectors that were calculated. The lowest calculated mode is 245i cm⁻¹ at q = (1/2, 1/2, 0). It has 99% of its kinetic energy on O, and moves the atoms mostly perpendicular to c. O moves furthest. So the crystal would distort at 0 K, unless zero-point motion prevents it. Heat can make such a structure stable, which harmonic phonons can't show.", "The remaining notes are on the crystal's structure and ground state.", "The crystal lies 55 meV per atom above another structure of this formula, one from our own calculations in space group P4/mbm.", "A distortion to a lower symmetry strains the crystal by up to 0.8% and shifts atoms by up to 0.06 Å, which is averaged out in the structure that is given.", "Without a U, the gap in r²SCAN of a compound with moments on an open d shell can be several times too narrow."]}, "run_times": {"this_property": ["Our DFT code, r²SCAN single point, 77 runs (spin-polarised): from 31 s (18 atoms, 6×6×6 k-mesh) to 8.4 min (36 atoms, 108 k-points) on 16 vCPUs, summing to 2.9 h.", "Our DFT code, PBEsol+U single point, 3 runs (spin-polarised): from 33 s (18 atoms, 144 k-points) to 51 s (36 atoms, 16 k-points) on 4 vCPUs (AMD EPYC), summing to 2.1 min.", "Our DFT code, PBEsol+U single point, 2 runs (36 atoms, spin-polarised): 38 s (72 k-points) and 62 s (128 k-points) on 16 vCPUs (AMD EPYC).", "Our DFT code, PBEsol+U search for the lowest filling of the orbitals (36 atoms, 8 k-points, spin-polarised, light settings): 3.6 min on 4 vCPUs (AMD EPYC).", "Our DFT code, PBEsol+U relaxation (36 atoms, 36 k-points, spin-polarised, 9 steps): 55 s on 16 vCPUs (AMD EPYC).", "Our DFT code, PBEsol+U single point with band energies, 3 runs (18 atoms, 144 k-points, spin-polarised): from 20 s (bands at 33 k-points) to 95 s (bands at 94 k-points) on 16 vCPUs, summing to 2.2 min.", "Our DFT code, PBEsol+U DFPT permittivity and Born charges with their ground state (18 atoms, 96 k-points, further k-points of its own for the field's response, spin-polarised): 81 s on 16 vCPUs (AMD EPYC).", "phonopy, phonon spectrum and thermal properties from given force constants (18 atoms): 4 s on 4 vCPUs (AMD EPYC).", "phonopy, phonon density of states from given force constants (18 atoms): 2 s on 4 vCPUs (AMD EPYC).", "Together these used 48 vCPU-hours."]}}